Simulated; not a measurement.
{"formula": "K2TlTeS", "space_group": "P2_1/m", "property": "orbital make-up of the electronic states", "method": {"name": "r²SCAN+rVV10, with Löwdin's projections of the states", "program": "our DFT code", "known_error": "In our tests on 61 crystals, our DFT code and VASP agreed within 0.05 eV on a centre and 1 point on a share nine times in ten, but another choice of orbitals often changes a share by 10 to 60% of itself, and typically moves a centre by 0.1 eV, or by 0.3 for an early metal's d and 0.7 for a metal's p."}, "notes": ["Our DFT code projects the states on free atoms' orbitals, made orthogonal by Löwdin's method, and our own script averages over energy, so counts and shares are approximate.", "A shell's centre is the mean energy of the middle 80% of its filled states, over all its element's atoms, and its marks are the means around their 10% and 90% points. Its count includes its share of the bonds, so a formally empty shell has one too.", "Energies are from the Fermi level, and states are counted down to −17 eV. A shell may have gaps between its marks, so its centre is a mean and needn't be a level. Weight in a distant band can pull a mark far out, and the centre too.", "Densities of states are of both spins, and are converged to about 5%, except beside narrow peaks and in dips. Those at the Fermi level are averaged over about 0.1 eV, so beside a steep edge they take in its tail.", "The empty d shell of K isn't projected on, though those of Ca, Sr and Ba are. So the other atoms' figures take in part of that weight, and can read up to about a fifth higher than they would beside one of those three.", "The rest of the states lies in shells that aren't named, such as most elements' outer s, or in no orbital, as between the atoms. Most metals' empty p shells aren't projected on, so their neighbours' counts and shares take in part of that weight.", "These states are calculated without spin–orbit coupling, which would split Te 5p and Tl 6p."], "structure": {"cell": {"a": 7.875, "b": 5.497, "c": 7.641, "beta": 91.72}, "sites": [["K", "2e", 0.0037, 0.25, 0.2058], ["K", "2e", 0.4552, 0.25, 0.1396], ["Tl", "2e", 0.6778, 0.25, 0.5561], ["Te", "2e", 0.2765, 0.25, 0.5973], ["S", "2e", 0.7615, 0.25, 0.8833]], "relaxed_in": "r²SCAN+rVV10", "starting_structure": "a calculated one from the Alexandria database"}, "values": {"filled_shells": {"K 3p": {"electrons_per_atom": 6.0, "centre_eV": -14.54, "lower_mark_eV": -14.8, "upper_mark_eV": -14.4}, "Tl 6s": {"electrons_per_atom": 1.5, "centre_eV": -6.01, "lower_mark_eV": -9.5, "upper_mark_eV": -1.4}, "Tl 6p": {"electrons_per_atom": 1.6, "centre_eV": null, "lower_mark_eV": null, "upper_mark_eV": -1.5}, "Te 5s": {"electrons_per_atom": 1.8, "centre_eV": -11.04, "lower_mark_eV": -12.3, "upper_mark_eV": -7.9}, "Te 5p": {"electrons_per_atom": 4.5, "centre_eV": -2.3, "lower_mark_eV": -4.8, "upper_mark_eV": -1.2}, "S 3p": {"electrons_per_atom": 5.1, "centre_eV": -2.02, "lower_mark_eV": -3.7, "upper_mark_eV": -1.4}}, "states_at_the_fermi_level_per_eV_per_atom": 0.12, "mean_states_per_eV_per_atom_in_ranges_from_the_fermi_level": {"−1.5 to 0 eV": 0.26, "−0.3 to 0 eV": 0.12, "0 to 0.3 eV": 0.12, "0 to 1.5 eV": 0.13}, "shares_at_the_fermi_level_percent": {"Te 5p": 42, "Tl 6s": 26, "S 3p": 14, "Tl 6p": 10, "Te 5s": 2, "the rest": 6}, "states_at_the_fermi_level_per_eV_per_atom_of_its_element": {"Tl 6s": 0.15, "Tl 6p": 0.06, "Te 5s": 0.014, "Te 5p": 0.25, "S 3p": 0.083}}, "ground_state": {"method": "r²SCAN+rVV10", "program": "our DFT code", "energy_above_hull_meV_per_atom": 28, "magnetic_order": "none"}, "notes_on_the_results": {"notes": ["Part of Tl 6p lies far down, among the s bands, which pull its lower mark down to −11.8 eV, and can pull its centre too, which comes out at −4.41 eV, so neither is given as a value.", "Within 1.5 eV of the Fermi level the density of states, per eV and atom and averaged over about 0.1 eV, is highest (1.73) at the lower end of that range. Within 1.5 eV of the Fermi level it is lowest (0.000) at the upper end of that range."]}, "run_times": {"this_property": ["Our DFT code, r²SCAN+rVV10 single point with density of states (10 atoms, 175 k-points, 972-point k-mesh for the density of states): 56 s on 16 vCPUs (Intel Xeon)."]}}